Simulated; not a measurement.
{"series": "A film of wurtzite Al₀.₆₇Sc₀.₃₃N (0001), at the polar bulk's lattice, between Pt(111) electrodes", "what_changes": "the film's thickness", "about": "These values are gathered from the members' own records, and the series may have further members that aren't given here. A pair of members is compared in the methods that have both. The methods disagree on it if two put it in opposite orders, each by more than any stated margin, and it's otherwise too close to tell if one is within that margin. Signs are counted likewise. A percentage is null where the mean size is within the margin. Agreement between methods doesn't show that they're right.", "quantities": [{"quantity": "the electron barrier at the top electrode, with the polarisation pointing towards it, with HSE06's band edges, in eV", "methods_and_checks": ["Each is a shorted, periodic stack at 0 K, relaxed in r²SCAN+rVV10 in VASP from one domain, with interfaces that the learned potential PET-MAD proposed. The other methods are single points on that structure. The electrodes are strained onto the film, by amounts and in cells that can differ between members. An alloy is one ordered arrangement. A stack with an electrode of pure Fe, Co or Ni has collinear spin, and any other has no spin, even if it's magnetic. A barrier is the distance from the Fermi level to the film's band edge, extrapolated to its outermost cations along the straight line of the electrostatic potential at its middle's atoms, whose slope is the field. In a polar (001) fluorite that line is fitted with a tail from each face, which falls to 31% a plane, so its field is the one that the middle would have without the faces' distortions. The values with HSE06's edges are r²SCAN+rVV10's, moved by HSE06's shift of the edge in the film's bulk, so for one bulk their changes are r²SCAN+rVV10's own. These ideal interfaces miss our marks against measured ones, which are rough, oxidised and full of defects. Our 52 barriers with HSE06's edges are a mean of 0.6 eV (28%) off, counting three that we couldn't calculate as wholly wrong, and their changes between electrodes 0.47 eV (94%), with 71% of signs right. In GaN the Fermi level always came out too near the valence band, by up to 1.2 eV. In our own tests, HSE06 in the whole stack differed from its edges alone by a mean of 0.15 eV, and by up to 0.7 (25%). An electrode twice as thick moved two stacks' barriers by up to 0.07 eV (3%), and Quantum ESPRESSO matched VASP's PBEsol barriers to a mean of 0.01 eV (under 1%). Faces of nearly the same energy can have very different barriers, and the search can miss a lower one. Between HfO₂, Hf₀.₅Zr₀.₅O₂ and ZrO₂ on one electrode, beyond the usual shift between those films, 30% of the barriers differed by over 0.25 eV (14% of their mean), and the worst by 2.5 eV, which can reverse the change on switching. So such a difference may come from the face that was found, and not from the film or electrode."], "members": [{"member": "6 cation planes", "note": "It has doubts on its thinness.", "HSE06's edges on r²SCAN+rVV10's line-up": 2.53}, {"member": "8 cation planes", "HSE06's edges on r²SCAN+rVV10's line-up": 2.56}, {"member": "10 cation planes", "HSE06's edges on r²SCAN+rVV10's line-up": 2.54}, {"member": "12 cation planes", "HSE06's edges on r²SCAN+rVV10's line-up": 2.53}, {"member": "16 cation planes", "HSE06's edges on r²SCAN+rVV10's line-up": 2.53}]}, {"quantity": "the electron barrier at the top electrode, with the polarisation pointing towards it, in eV", "methods_and_checks": ["Each is a shorted, periodic stack at 0 K, relaxed in r²SCAN+rVV10 in VASP from one domain, with interfaces that the learned potential PET-MAD proposed. The other methods are single points on that structure. The electrodes are strained onto the film, by amounts and in cells that can differ between members. An alloy is one ordered arrangement. A stack with an electrode of pure Fe, Co or Ni has collinear spin, and any other has no spin, even if it's magnetic. A barrier is the distance from the Fermi level to the film's band edge, extrapolated to its outermost cations along the straight line of the electrostatic potential at its middle's atoms, whose slope is the field. In a polar (001) fluorite that line is fitted with a tail from each face, which falls to 31% a plane, so its field is the one that the middle would have without the faces' distortions. These ideal interfaces miss our marks against measured ones, which are rough, oxidised and full of defects. Our 52 barriers with HSE06's edges are a mean of 0.6 eV (28%) off, counting three that we couldn't calculate as wholly wrong, and their changes between electrodes 0.47 eV (94%), with 71% of signs right. In GaN the Fermi level always came out too near the valence band, by up to 1.2 eV. In our own tests, HSE06 in the whole stack differed from its edges alone by a mean of 0.15 eV, and by up to 0.7 (25%). An electrode twice as thick moved two stacks' barriers by up to 0.07 eV (3%), and Quantum ESPRESSO matched VASP's PBEsol barriers to a mean of 0.01 eV (under 1%). Faces of nearly the same energy can have very different barriers, and the search can miss a lower one. Between HfO₂, Hf₀.₅Zr₀.₅O₂ and ZrO₂ on one electrode, beyond the usual shift between those films, 30% of the barriers differed by over 0.25 eV (14% of their mean), and the worst by 2.5 eV, which can reverse the change on switching. So such a difference may come from the face that was found, and not from the film or electrode."], "members": [{"member": "6 cation planes", "note": "It has doubts on its thinness.", "r²SCAN+rVV10": 2.2, "PBEsol": 1.86, "LDA": 1.81, "RPBE": 1.96, "TASK": 2.7}, {"member": "8 cation planes", "r²SCAN+rVV10": 2.22, "PBEsol": 1.88, "LDA": 1.83, "RPBE": 1.98, "TASK": 2.73}, {"member": "10 cation planes", "r²SCAN+rVV10": 2.2, "PBEsol": 1.86, "LDA": 1.81, "RPBE": 1.96, "TASK": 2.71}, {"member": "12 cation planes", "r²SCAN+rVV10": 2.19, "PBEsol": 1.85, "LDA": 1.8, "RPBE": 1.95, "TASK": 2.69}, {"member": "16 cation planes", "r²SCAN+rVV10": 2.19, "PBEsol": 1.85, "LDA": 1.8, "RPBE": 1.96, "TASK": 2.7}], "agreement": {"margin": 0.05, "all methods": {"on_each_member's_sign": {"agree": 5, "disagree": 0}, "on_each_pair's_order": {"agree": 0, "disagree": 0, "too_close_to_tell": 10}}, "PBEsol against r²SCAN+rVV10": {"on_each_member's_sign": {"agree": 5, "disagree": 0}, "on_each_pair's_order": {"agree": 0, "disagree": 0, "too_close_to_tell": 10}, "mean_difference": -0.34, "mean_absolute_difference_as_percent_of_the_mean_size": 15.5, "mean_absolute_difference_in_changes_between_members_as_percent_of_their_mean_size": null}, "LDA against r²SCAN+rVV10": {"on_each_member's_sign": {"agree": 5, "disagree": 0}, "on_each_pair's_order": {"agree": 0, "disagree": 0, "too_close_to_tell": 10}, "mean_difference": -0.39, "mean_absolute_difference_as_percent_of_the_mean_size": 17.7, "mean_absolute_difference_in_changes_between_members_as_percent_of_their_mean_size": null}, "RPBE against r²SCAN+rVV10": {"on_each_member's_sign": {"agree": 5, "disagree": 0}, "on_each_pair's_order": {"agree": 0, "disagree": 0, "too_close_to_tell": 10}, "mean_difference": -0.238, "mean_absolute_difference_as_percent_of_the_mean_size": 10.8, "mean_absolute_difference_in_changes_between_members_as_percent_of_their_mean_size": null}, "TASK against r²SCAN+rVV10": {"on_each_member's_sign": {"agree": 5, "disagree": 0}, "on_each_pair's_order": {"agree": 0, "disagree": 0, "too_close_to_tell": 10}, "mean_difference": 0.506, "mean_absolute_difference_as_percent_of_the_mean_size": 23.0, "mean_absolute_difference_in_changes_between_members_as_percent_of_their_mean_size": null}}}, {"quantity": "the electron barrier at the top electrode, with the polarisation pointing away from it, with HSE06's band edges, in eV", "methods_and_checks": ["Each is a shorted, periodic stack at 0 K, relaxed in r²SCAN+rVV10 in VASP from one domain, with interfaces that the learned potential PET-MAD proposed. The other methods are single points on that structure. The electrodes are strained onto the film, by amounts and in cells that can differ between members. An alloy is one ordered arrangement. A stack with an electrode of pure Fe, Co or Ni has collinear spin, and any other has no spin, even if it's magnetic. A barrier is the distance from the Fermi level to the film's band edge, extrapolated to its outermost cations along the straight line of the electrostatic potential at its middle's atoms, whose slope is the field. In a polar (001) fluorite that line is fitted with a tail from each face, which falls to 31% a plane, so its field is the one that the middle would have without the faces' distortions. The values with HSE06's edges are r²SCAN+rVV10's, moved by HSE06's shift of the edge in the film's bulk, so for one bulk their changes are r²SCAN+rVV10's own. These ideal interfaces miss our marks against measured ones, which are rough, oxidised and full of defects. Our 52 barriers with HSE06's edges are a mean of 0.6 eV (28%) off, counting three that we couldn't calculate as wholly wrong, and their changes between electrodes 0.47 eV (94%), with 71% of signs right. In GaN the Fermi level always came out too near the valence band, by up to 1.2 eV. In our own tests, HSE06 in the whole stack differed from its edges alone by a mean of 0.15 eV, and by up to 0.7 (25%). An electrode twice as thick moved two stacks' barriers by up to 0.07 eV (3%), and Quantum ESPRESSO matched VASP's PBEsol barriers to a mean of 0.01 eV (under 1%). Faces of nearly the same energy can have very different barriers, and the search can miss a lower one. Between HfO₂, Hf₀.₅Zr₀.₅O₂ and ZrO₂ on one electrode, beyond the usual shift between those films, 30% of the barriers differed by over 0.25 eV (14% of their mean), and the worst by 2.5 eV, which can reverse the change on switching. So such a difference may come from the face that was found, and not from the film or electrode."], "members": [{"member": "6 cation planes", "note": "It has doubts on its thinness.", "HSE06's edges on r²SCAN+rVV10's line-up": 2.32}, {"member": "8 cation planes", "HSE06's edges on r²SCAN+rVV10's line-up": 2.21}, {"member": "10 cation planes", "HSE06's edges on r²SCAN+rVV10's line-up": 2.22}, {"member": "12 cation planes", "HSE06's edges on r²SCAN+rVV10's line-up": 2.2}, {"member": "16 cation planes", "HSE06's edges on r²SCAN+rVV10's line-up": 2.2}]}, {"quantity": "the electron barrier at the top electrode, with the polarisation pointing away from it, in eV", "methods_and_checks": ["Each is a shorted, periodic stack at 0 K, relaxed in r²SCAN+rVV10 in VASP from one domain, with interfaces that the learned potential PET-MAD proposed. The other methods are single points on that structure. The electrodes are strained onto the film, by amounts and in cells that can differ between members. An alloy is one ordered arrangement. A stack with an electrode of pure Fe, Co or Ni has collinear spin, and any other has no spin, even if it's magnetic. A barrier is the distance from the Fermi level to the film's band edge, extrapolated to its outermost cations along the straight line of the electrostatic potential at its middle's atoms, whose slope is the field. In a polar (001) fluorite that line is fitted with a tail from each face, which falls to 31% a plane, so its field is the one that the middle would have without the faces' distortions. These ideal interfaces miss our marks against measured ones, which are rough, oxidised and full of defects. Our 52 barriers with HSE06's edges are a mean of 0.6 eV (28%) off, counting three that we couldn't calculate as wholly wrong, and their changes between electrodes 0.47 eV (94%), with 71% of signs right. In GaN the Fermi level always came out too near the valence band, by up to 1.2 eV. In our own tests, HSE06 in the whole stack differed from its edges alone by a mean of 0.15 eV, and by up to 0.7 (25%). An electrode twice as thick moved two stacks' barriers by up to 0.07 eV (3%), and Quantum ESPRESSO matched VASP's PBEsol barriers to a mean of 0.01 eV (under 1%). Faces of nearly the same energy can have very different barriers, and the search can miss a lower one. Between HfO₂, Hf₀.₅Zr₀.₅O₂ and ZrO₂ on one electrode, beyond the usual shift between those films, 30% of the barriers differed by over 0.25 eV (14% of their mean), and the worst by 2.5 eV, which can reverse the change on switching. So such a difference may come from the face that was found, and not from the film or electrode."], "members": [{"member": "6 cation planes", "note": "It has doubts on its thinness.", "r²SCAN+rVV10": 1.99, "PBEsol": 1.66, "LDA": 1.63, "RPBE": 1.77, "TASK": 2.48}, {"member": "8 cation planes", "r²SCAN+rVV10": 1.87, "PBEsol": 1.55, "LDA": 1.52, "RPBE": 1.66, "TASK": 2.36}, {"member": "10 cation planes", "r²SCAN+rVV10": 1.88, "PBEsol": 1.56, "LDA": 1.53, "RPBE": 1.67, "TASK": 2.37}, {"member": "12 cation planes", "r²SCAN+rVV10": 1.86, "PBEsol": 1.54, "LDA": 1.51, "RPBE": 1.65, "TASK": 2.34}, {"member": "16 cation planes", "r²SCAN+rVV10": 1.86, "PBEsol": 1.54, "LDA": 1.51, "RPBE": 1.65, "TASK": 2.35}], "agreement": {"margin": 0.05, "all methods": {"on_each_member's_sign": {"agree": 5, "disagree": 0}, "on_each_pair's_order": {"agree": 4, "disagree": 0, "too_close_to_tell": 6}}, "PBEsol against r²SCAN+rVV10": {"on_each_member's_sign": {"agree": 5, "disagree": 0}, "on_each_pair's_order": {"agree": 4, "disagree": 0, "too_close_to_tell": 6}, "mean_difference": -0.322, "mean_absolute_difference_as_percent_of_the_mean_size": 17.0, "mean_absolute_difference_in_changes_between_members_as_percent_of_their_mean_size": 7.1}, "LDA against r²SCAN+rVV10": {"on_each_member's_sign": {"agree": 5, "disagree": 0}, "on_each_pair's_order": {"agree": 4, "disagree": 0, "too_close_to_tell": 6}, "mean_difference": -0.352, "mean_absolute_difference_as_percent_of_the_mean_size": 18.6, "mean_absolute_difference_in_changes_between_members_as_percent_of_their_mean_size": 7.1}, "RPBE against r²SCAN+rVV10": {"on_each_member's_sign": {"agree": 5, "disagree": 0}, "on_each_pair's_order": {"agree": 4, "disagree": 0, "too_close_to_tell": 6}, "mean_difference": -0.212, "mean_absolute_difference_as_percent_of_the_mean_size": 11.2, "mean_absolute_difference_in_changes_between_members_as_percent_of_their_mean_size": 7.1}, "TASK against r²SCAN+rVV10": {"on_each_member's_sign": {"agree": 5, "disagree": 0}, "on_each_pair's_order": {"agree": 4, "disagree": 0, "too_close_to_tell": 6}, "mean_difference": 0.488, "mean_absolute_difference_as_percent_of_the_mean_size": 25.8, "mean_absolute_difference_in_changes_between_members_as_percent_of_their_mean_size": 7.1}}}, {"quantity": "the upward polarisation in the film's middle, as a share of the bulk's at the same strain, after relaxing from the upward state", "methods_and_checks": ["Each is a shorted, periodic stack at 0 K, relaxed in r²SCAN+rVV10 in VASP from one domain, with interfaces that the learned potential PET-MAD proposed. The other methods are single points on that structure. The electrodes are strained onto the film, by amounts and in cells that can differ between members. An alloy is one ordered arrangement. A stack with an electrode of pure Fe, Co or Ni has collinear spin, and any other has no spin, even if it's magnetic. The barriers' changes on switching also miss our mark. Eight are a mean of 0.7 eV (130%) from measured ones, which is worse than guessing no change. SrRuO₃'s screening length on BaTiO₃ is 2.1 and 3.4 times two measured ones. An electrode twice as thick moved two stacks' changes by 0.05 eV (14 and 10%). Faces of nearly the same energy can have very different barriers, and the search can miss a lower one. Between HfO₂, Hf₀.₅Zr₀.₅O₂ and ZrO₂ on one electrode, beyond the usual shift between those films, 30% of the barriers differed by over 0.25 eV (14% of their mean), and the worst by 2.5 eV, which can reverse the change on switching. So such a difference may come from the face that was found, and not from the film or electrode."], "members": [{"member": "6 cation planes", "note": "It has doubts on its thinness.", "r²SCAN+rVV10": 1.03}, {"member": "8 cation planes", "r²SCAN+rVV10": 1.02}, {"member": "10 cation planes", "r²SCAN+rVV10": 1.01}, {"member": "12 cation planes", "r²SCAN+rVV10": 1.01}, {"member": "16 cation planes", "r²SCAN+rVV10": 1.01}]}, {"quantity": "the top electrode's electron barrier with the polarisation pointing away from it, less that with it pointing towards it, in eV", "methods_and_checks": ["Each is a shorted, periodic stack at 0 K, relaxed in r²SCAN+rVV10 in VASP from one domain, with interfaces that the learned potential PET-MAD proposed. The other methods are single points on that structure. The electrodes are strained onto the film, by amounts and in cells that can differ between members. An alloy is one ordered arrangement. A stack with an electrode of pure Fe, Co or Ni has collinear spin, and any other has no spin, even if it's magnetic. A barrier is the distance from the Fermi level to the film's band edge, extrapolated to its outermost cations along the straight line of the electrostatic potential at its middle's atoms, whose slope is the field. In a polar (001) fluorite that line is fitted with a tail from each face, which falls to 31% a plane, so its field is the one that the middle would have without the faces' distortions. A cubic electrode on a perovskite starts from one registry in both polarities, and otherwise each polarity has its own lowest interfaces. A change in their bonding can outweigh the imperfect screening, and reverse the sign. The barriers' changes on switching also miss our mark. Eight are a mean of 0.7 eV (130%) from measured ones, which is worse than guessing no change. SrRuO₃'s screening length on BaTiO₃ is 2.1 and 3.4 times two measured ones. An electrode twice as thick moved two stacks' changes by 0.05 eV (14 and 10%). Faces of nearly the same energy can have very different barriers, and the search can miss a lower one. Between HfO₂, Hf₀.₅Zr₀.₅O₂ and ZrO₂ on one electrode, beyond the usual shift between those films, 30% of the barriers differed by over 0.25 eV (14% of their mean), and the worst by 2.5 eV, which can reverse the change on switching. So such a difference may come from the face that was found, and not from the film or electrode."]}, {"quantity": "the top electrode's effective screening length, in Å", "methods_and_checks": ["Each is a shorted, periodic stack at 0 K, relaxed in r²SCAN+rVV10 in VASP from one domain, with interfaces that the learned potential PET-MAD proposed. The other methods are single points on that structure. The electrodes are strained onto the film, by amounts and in cells that can differ between members. An alloy is one ordered arrangement. A stack with an electrode of pure Fe, Co or Ni has collinear spin, and any other has no spin, even if it's magnetic. A barrier is the distance from the Fermi level to the film's band edge, extrapolated to its outermost cations along the straight line of the electrostatic potential at its middle's atoms, whose slope is the field. In a polar (001) fluorite that line is fitted with a tail from each face, which falls to 31% a plane, so its field is the one that the middle would have without the faces' distortions. The effective screening length is ε₀ times the barrier's change on switching, over the displacement field's. A cubic electrode on a perovskite starts from one registry in both polarities, and otherwise each polarity has its own lowest interfaces. A change in their bonding can outweigh the imperfect screening, and reverse the sign. The barriers' changes on switching also miss our mark. Eight are a mean of 0.7 eV (130%) from measured ones, which is worse than guessing no change. SrRuO₃'s screening length on BaTiO₃ is 2.1 and 3.4 times two measured ones. An electrode twice as thick moved two stacks' changes by 0.05 eV (14 and 10%). Faces of nearly the same energy can have very different barriers, and the search can miss a lower one. Between HfO₂, Hf₀.₅Zr₀.₅O₂ and ZrO₂ on one electrode, beyond the usual shift between those films, 30% of the barriers differed by over 0.25 eV (14% of their mean), and the worst by 2.5 eV, which can reverse the change on switching. So such a difference may come from the face that was found, and not from the film or electrode."]}, {"quantity": "the field along the polarisation, in MV/cm", "methods_and_checks": ["Each is a shorted, periodic stack at 0 K, relaxed in r²SCAN+rVV10 in VASP from one domain, with interfaces that the learned potential PET-MAD proposed. The other methods are single points on that structure. The electrodes are strained onto the film, by amounts and in cells that can differ between members. An alloy is one ordered arrangement. A stack with an electrode of pure Fe, Co or Ni has collinear spin, and any other has no spin, even if it's magnetic. A barrier is the distance from the Fermi level to the film's band edge, extrapolated to its outermost cations along the straight line of the electrostatic potential at its middle's atoms, whose slope is the field. In a polar (001) fluorite that line is fitted with a tail from each face, which falls to 31% a plane, so its field is the one that the middle would have without the faces' distortions. A cubic electrode on a perovskite starts from one registry in both polarities, and otherwise each polarity has its own lowest interfaces. A change in their bonding can outweigh the imperfect screening, and reverse the sign. The barriers' changes on switching also miss our mark. Eight are a mean of 0.7 eV (130%) from measured ones, which is worse than guessing no change. SrRuO₃'s screening length on BaTiO₃ is 2.1 and 3.4 times two measured ones. An electrode twice as thick moved two stacks' changes by 0.05 eV (14 and 10%). Faces of nearly the same energy can have very different barriers, and the search can miss a lower one. Between HfO₂, Hf₀.₅Zr₀.₅O₂ and ZrO₂ on one electrode, beyond the usual shift between those films, 30% of the barriers differed by over 0.25 eV (14% of their mean), and the worst by 2.5 eV, which can reverse the change on switching. So such a difference may come from the face that was found, and not from the film or electrode."]}]}